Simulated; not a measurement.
{"property": "hyperfine couplings of a paramagnetic defect, as ESR and ENDOR would see them", "host": "α-quartz SiO₂", "formula": "SiO2", "defect": "Pb on a site of Si", "symbol": "Pb_Si", "charge": -1, "spin_S": "1/2", "method": "Every coupling is calculated by DFT, and not measured, in the plane-wave PAW program VASP 6.6.1 (a patched build), with the tensors as in Szász, Hornos, Marsman and Gali (Phys. Rev. B 88, 075202). Each is under its method's name: the screened hybrid HSE06; DD-PBE0, an unscreened hybrid with a share of 1/ε∞ = 0.417 of exact exchange (with ε∞ from r²SCAN in our DFT code); the meta-GGA r²SCAN; or the GGA PBEsol. With less exact exchange a trapped carrier tends to spread further. The cell has 144 sites, on r²SCAN's lattice from our DFT code, with the Γ point alone, a cutoff of 400 eV and the PAW files O, Pb_d and Si_GW. The starting structure and the spin came from an earlier search over sites, shapes and spins, in r²SCAN and HSE06 in our DFT code. HSE06 relaxed it at that spin, aiming at forces under 0.05 eV/Å. Each method was then made self-consistent at that one structure and spin, from HSE06's orbitals. The contact term includes VASP's perturbative term for the core's polarisation at O, which VASP finds with a GGA's potential in every method. It leaves out the frozen core's polarisation at Pb and Si. The calculation is scalar-relativistic, with no spin–orbit coupling, and so has no g shift and no orbital term. It has no vibrations either. Nuclear spins, moments and abundances are from EasySpin's table, after Stone (IAEA INDC(NDS)-0658 and 0650).", "lab_check": "For nuclei other than transition-metal guests' own, the method passed its check against 73 measured couplings of 45 centres: HSE06's median error in a coupling's size was 7%, with 65 within 30%. DD-PBE0's was 7%, r²SCAN's 10% and PBEsol's 19%. HSE06's median error in 16 measured quadrupole couplings' sizes was 8%, and 58 of 71 centres had the point group of their source's model. Signs weren't checked, and many of the measured values were read from abstracts or from others' tables. Another 8 measured centres have no finished calculation.", "known_error": "In tests in HSE06 on a few centres, the largest coupling of the atom with the most spin changed by up to 7% in a cell twice as large (5 centres, in SiC, AlN, Si₃N₄ and HfO₂), by up to 3% with a higher cutoff and finer grids (9 centres), and by under 1% when relaxed further (10). In the first two of those tests, weaker couplings changed by up to 11% and 6%. All of those were at the Γ point. For five more centres in smaller cells of InGaZnO₄, In₂O₃ and ZnO, three of them at a mean-value point, the higher cutoff and finer grids changed none by over 4%. In narrower gaps the spin reaches further, and the errors are larger: for Se⁺ in Si, in PBEsol, 512 sites on a mesh changed the nearest Si's coupling by about 20%, and a weaker one by over a factor of two. Each PAW file was tested on a few small radicals or free ions, against all-electron X2C in PySCF in the same functional, with the coupling's operator by our own code. Each isotope below has VASP's error in a for the worst test with s-like spin, and for the worst with pure p or d spin, whose a comes from polarisation alone, where there was such a test. Those errors are percentages of the all-electron HSE06 value, and a positive one lies on the side away from zero. With p or d spin, much of r²SCAN's and PBEsol's difference from HSE06 in a is this error in the core's treatment, so b and the atoms' spins compare the functionals more fairly. The field gradients weren't tested in that way. Quadrupole couplings of B, Zn, Ga, Ge and In may be somewhat off. Searching 47 defects again, with three times the random moves, found a state that was over 0.1 eV lower at 5 of their 154 stable charges (3%), all in oxides.", "definitions": "Couplings are for H = S·A·I, with the state's whole spin S, and include the sign of the isotope's magnetic moment. The isotropic part a is the contact term. The axial part b is half of the dipolar principal value of largest size, so an axial tensor has a + 2b along its axis and a − b across it. At g = 2, 28.0 MHz splits a line by 1 mT. Vzz is the electric field gradient's principal value of largest size, and η is |Vxx − Vyy|/|Vzz|. In the methods other than HSE06, b and Vzz are from the principal values whose axes lie nearest to HSE06's. An atom's spin is the net spin, in electrons, of all the space that is nearer to it than to any other atom, so a vacancy's is shared among its neighbours. The parts by angular momentum are those within its PAW sphere, which misses much of a diffuse orbital and can take in some of a neighbour's. Places are in Å from the defect's middle. They and the axes are in the Cartesian frame of the primitive cell below. A small v is a vacancy.", "structure_in_HSE06": {"in_words": "One Pb lies 0.30 Å from a 4-fold site of Si, with 4 O at 2.10 to 2.18 Å.", "atoms_as_element_x_y_z_spin": ["Pb 0.00 0.00 0.00 0.33", "O 2.05 0.16 0.40 0.10", "O 0.07 -1.40 -1.57 0.06", "O -0.21 1.80 -1.12 0.19", "O -1.06 -1.24 1.45 0.25", "O -0.86 2.57 -3.49 0.01"]}, "spin_on_all_atoms_by_element": {"HSE06": {"O": 0.66, "Pb": 0.33, "Si": 0.01}, "DD-PBE0": {"O": 0.64, "Pb": 0.35, "Si": 0.01}, "r²SCAN": {"O": 0.67, "Pb": 0.32, "Si": 0.01}, "PBEsol": {"O": 0.67, "Pb": 0.3, "Si": 0.02}}, "isotopes": {"²⁰⁷Pb": {"I": "1/2", "γ/2π_MHz/T": 9.034, "natural_abundance_percent": 22.1, "tests_on_radicals": {"with s-like spin": {"all_electron_a_in_HSE06_MHz": 6962, "VASP's_error_percent": {"HSE06": 10, "r²SCAN": 14, "PBEsol": 14}}, "with pure p spin": {"all_electron_a_in_HSE06_MHz": 895, "VASP's_error_percent": {"HSE06": 6, "r²SCAN": 21, "PBEsol": 16}}, "VASP's_error_in_b_in_HSE06_percent": 4}}, "¹⁷O": {"I": "5/2", "γ/2π_MHz/T": -5.774, "Q_barn": -0.0256, "natural_abundance_percent": 0.038, "tests_on_radicals": {"with s-like spin": {"all_electron_a_in_HSE06_MHz": -275, "VASP's_error_percent": {"HSE06": 3, "r²SCAN": 15, "PBEsol": 6}}, "with pure p spin": {"all_electron_a_in_HSE06_MHz": -58.8, "VASP's_error_percent": {"HSE06": 5, "r²SCAN": 69, "PBEsol": 19}}, "VASP's_error_in_b_in_HSE06_percent": 2}}, "²⁹Si": {"I": "1/2", "γ/2π_MHz/T": -8.465, "natural_abundance_percent": 4.6832, "tests_on_radicals": {"with s-like spin": {"all_electron_a_in_HSE06_MHz": -416, "VASP's_error_percent": {"HSE06": 1, "r²SCAN": -5, "PBEsol": 2}}, "with pure p spin": {"all_electron_a_in_HSE06_MHz": -145, "VASP's_error_percent": {"HSE06": 3, "r²SCAN": -15, "PBEsol": 8}}, "VASP's_error_in_b_in_HSE06_percent": -1}}}, "about_the_shells": "No symmetry was imposed on the runs. The approximate point group has those of the crystal's operations that keep the nearby atoms within 0.07 Å (0.2 Å in a flexible network, if its bonds match), and the main spins and their couplings within 15%, in HSE06 or on a mesh if one was run. Spins and tensors are averaged over it, since the supercell and its k-point often have less symmetry than the defect. Where they split like nuclei by more than that, the group found is too low. A shell is the nuclei of one element that lie about as far from the defect's middle and whose principal values match within about 5% of the largest, by symmetry or by chance. Its values are their mean, and its place, neighbours and axis are those of one of them. Only the defect's own atoms, those with the most spin and the most strongly coupled are given, and none that lies nearly as close to the defect's image in the next cell. The values are for one frozen structure, whose spin can be gathered on fewer atoms than ESR finds. A real centre that hops or tunnels between like distortions shows their average, and one on another of the host's sites may differ.", "approximate_point_group": "C1", "shells": [{"nucleus": "²⁰⁷Pb", "count": 1, "role": "the defect's own and the one with the most spin in HSE06", "place_Å": "0.00 0.00 0.00", "neighbours": "4 O at 2.10 to 2.18 Å", "spin_on_each_atom": {"HSE06": 0.331, "DD-PBE0": 0.346, "r²SCAN": 0.319, "PBEsol": 0.301}, "spin_in_its_sphere_in_HSE06": {"s": 0.271, "p": -0.007, "d": 0.005}, "isotropic_a_MHz": {"HSE06": 32932, "DD-PBE0": 34750, "r²SCAN": 32222, "PBEsol": 29356}, "axial_b_MHz": {"HSE06": 70.8, "DD-PBE0": 85.3, "r²SCAN": 66.5, "PBEsol": 48.9}, "principal_values_in_HSE06_MHz": [33073, 32906, 32816]}, {"nucleus": "¹⁷O", "count": 1, "place_Å": "-1.06 -1.24 1.45", "from_the_nearest_atom_with_the_most_spin_Å": 2.18, "neighbours": "1 Si at 1.59 Å and 1 Pb at 2.18 Å", "spin_on_each_atom": {"HSE06": 0.249, "DD-PBE0": 0.253, "r²SCAN": 0.248, "PBEsol": 0.24}, "spin_in_its_sphere_in_HSE06": {"s": 0.014, "p": 0.214}, "isotropic_a_MHz": {"HSE06": -113, "DD-PBE0": -128, "r²SCAN": -120, "PBEsol": -93.6}, "core's_part_of_a_in_HSE06_MHz": 34.5, "axial_b_MHz": {"HSE06": -42.0, "DD-PBE0": -43.5, "r²SCAN": -41.4, "PBEsol": -38.2}, "principal_values_in_HSE06_MHz": [-197, -71.3, -70.9], "axis_of_b_in_HSE06": "0.37 0.71 -0.60", "quadrupole_coupling_eQVzz/h_MHz": {"HSE06": 4.44, "DD-PBE0": 4.51, "r²SCAN": 4.24, "PBEsol": 4.18}, "η_in_HSE06": 0.7}, {"nucleus": "¹⁷O", "count": 1, "place_Å": "-0.21 1.80 -1.12", "from_the_nearest_atom_with_the_most_spin_Å": 2.13, "neighbours": "1 Si at 1.58 Å and 1 Pb at 2.13 Å", "spin_on_each_atom": {"HSE06": 0.185, "DD-PBE0": 0.184, "r²SCAN": 0.187, "PBEsol": 0.186}, "spin_in_its_sphere_in_HSE06": {"s": 0.014, "p": 0.156}, "isotropic_a_MHz": {"HSE06": -117, "DD-PBE0": -129, "r²SCAN": -121, "PBEsol": -101}, "core's_part_of_a_in_HSE06_MHz": 24.4, "axial_b_MHz": {"HSE06": -30.6, "DD-PBE0": -31.0, "r²SCAN": -30.6, "PBEsol": -29.0}, "principal_values_in_HSE06_MHz": [-178, -86.5, -86.3], "axis_of_b_in_HSE06": "0.10 0.82 -0.57", "quadrupole_coupling_eQVzz/h_MHz": {"HSE06": 4.19, "DD-PBE0": 4.22, "r²SCAN": 4.02, "PBEsol": 4.02}, "η_in_HSE06": 0.9}, {"nucleus": "¹⁷O", "count": 1, "place_Å": "2.05 0.16 0.40", "from_the_nearest_atom_with_the_most_spin_Å": 2.1, "neighbours": "1 Si at 1.58 Å and 1 Pb at 2.10 Å", "spin_on_each_atom": {"HSE06": 0.103, "DD-PBE0": 0.1, "r²SCAN": 0.104, "PBEsol": 0.108}, "spin_in_its_sphere_in_HSE06": {"s": 0.009, "p": 0.087}, "isotropic_a_MHz": {"HSE06": -72.3, "DD-PBE0": -78.4, "r²SCAN": -72.5, "PBEsol": -63.9}, "core's_part_of_a_in_HSE06_MHz": 13.7, "axial_b_MHz": {"HSE06": -17.7, "DD-PBE0": -17.6, "r²SCAN": -17.7, "PBEsol": -17.3}, "principal_values_in_HSE06_MHz": [-108, -54.7, -54.6], "axis_of_b_in_HSE06": "1.00 0.04 -0.04", "quadrupole_coupling_eQVzz/h_MHz": {"HSE06": -4.07, "DD-PBE0": -4.11, "r²SCAN": -3.9, "PBEsol": -3.95}, "η_in_HSE06": 0.85}, {"nucleus": "¹⁷O", "count": 1, "place_Å": "0.07 -1.40 -1.57", "from_the_nearest_atom_with_the_most_spin_Å": 2.11, "neighbours": "1 Si at 1.57 Å and 1 Pb at 2.11 Å", "spin_on_each_atom": {"HSE06": 0.06, "DD-PBE0": 0.056, "r²SCAN": 0.061, "PBEsol": 0.066}, "spin_in_its_sphere_in_HSE06": {"s": 0.008, "p": 0.048}, "isotropic_a_MHz": {"HSE06": -66.4, "DD-PBE0": -69.3, "r²SCAN": -64.8, "PBEsol": -62.3}, "core's_part_of_a_in_HSE06_MHz": 6.85, "axial_b_MHz": {"HSE06": -9.83, "DD-PBE0": -9.6, "r²SCAN": -9.82, "PBEsol": -10.0}, "principal_values_in_HSE06_MHz": [-86.1, -56.7, -56.5], "axis_of_b_in_HSE06": "0.01 0.58 0.81", "quadrupole_coupling_eQVzz/h_MHz": {"HSE06": -4.57, "DD-PBE0": -4.62, "r²SCAN": -4.33, "PBEsol": -4.41}, "η_in_HSE06": 0.59}, {"nucleus": "²⁹Si", "count": 1, "place_Å": "1.08 -2.53 -1.98", "from_the_nearest_atom_with_the_most_spin_Å": 3.39, "neighbours": "4 O at 1.57 to 1.63 Å", "spin_on_each_atom": {"HSE06": 0.005, "DD-PBE0": 0.004, "r²SCAN": 0.005, "PBEsol": 0.005}, "spin_in_its_sphere_in_HSE06": {"s": 0.002, "p": 0.002, "d": 0.001}, "isotropic_a_MHz": {"HSE06": -13.7, "DD-PBE0": -12.3, "r²SCAN": -13.9, "PBEsol": -16.0}, "axial_b_MHz": {"HSE06": -1.31, "DD-PBE0": -1.26, "r²SCAN": -1.29, "PBEsol": -1.36}, "principal_values_in_HSE06_MHz": [-16.3, -12.5, -12.3], "axis_of_b_in_HSE06": "0.79 -0.61 0.07"}, {"nucleus": "¹⁷O", "count": 1, "place_Å": "-3.36 -1.85 2.40", "from_the_nearest_atom_with_the_most_spin_Å": 4.52, "neighbours": "2 Si at 1.59 to 1.60 Å", "spin_on_each_atom": {"HSE06": 0.009, "DD-PBE0": 0.008, "r²SCAN": 0.011, "PBEsol": 0.012}, "spin_in_its_sphere_in_HSE06": {"s": 0.001, "p": 0.007}, "isotropic_a_MHz": {"HSE06": -8.59, "DD-PBE0": -7.88, "r²SCAN": -10.1, "PBEsol": -10.1}, "core's_part_of_a_in_HSE06_MHz": 1.01, "axial_b_MHz": {"HSE06": -1.54, "DD-PBE0": -1.39, "r²SCAN": -1.77, "PBEsol": -1.82}, "principal_values_in_HSE06_MHz": [-11.7, -7.13, -6.98], "axis_of_b_in_HSE06": "0.98 0.00 -0.19", "quadrupole_coupling_eQVzz/h_MHz": {"HSE06": -5.17, "DD-PBE0": -5.26, "r²SCAN": -4.91, "PBEsol": -4.89}, "η_in_HSE06": 0.25}, {"nucleus": "¹⁷O", "count": 1, "place_Å": "-0.52 2.33 2.25", "from_the_nearest_atom_with_the_most_spin_Å": 3.28, "neighbours": "2 Si at 1.62 Å", "spin_on_each_atom": {"HSE06": 0.015, "DD-PBE0": 0.016, "r²SCAN": 0.016, "PBEsol": 0.015}, "spin_in_its_sphere_in_HSE06": {"s": 0.001, "p": 0.004}, "isotropic_a_MHz": {"HSE06": -9.02, "DD-PBE0": -9.39, "r²SCAN": -10.6, "PBEsol": -8.9}, "core's_part_of_a_in_HSE06_MHz": 0.53, "axial_b_MHz": {"HSE06": -1.02, "DD-PBE0": -1.06, "r²SCAN": -1.19, "PBEsol": -0.98}, "principal_values_in_HSE06_MHz": [-11.1, -8.03, -7.97], "axis_of_b_in_HSE06": "-0.07 0.73 0.68", "quadrupole_coupling_eQVzz/h_MHz": {"HSE06": -5.47, "DD-PBE0": -5.56, "r²SCAN": -5.24, "PBEsol": -5.19}, "η_in_HSE06": 0.26}], "agreement_between_methods": {"about": "Each is against HSE06. The overlap is 1 − Σ|s − s′|/Σ(|s| + |s′|) over all atoms, and is 1 where their spins are the same. The counts and the mean are over the shells above that have a principal value of 5 MHz or more in HSE06, and the mean is of the changes' sizes, in the principal value whose axis lies nearest to that of HSE06's largest.", "DD-PBE0": {"overlap_of_the_atoms'_spins": 0.98, "shells_with_the_same_sign_of_a": "8 of 8", "same_strongest_shell": true, "mean_change_in_the_largest_principal_value_percent": 6}, "r²SCAN": {"overlap_of_the_atoms'_spins": 0.99, "shells_with_the_same_sign_of_a": "8 of 8", "same_strongest_shell": true, "mean_change_in_the_largest_principal_value_percent": 6}, "PBEsol": {"overlap_of_the_atoms'_spins": 0.96, "shells_with_the_same_sign_of_a": "8 of 8", "same_strongest_shell": true, "mean_change_in_the_largest_principal_value_percent": 10}}, "host_crystal": {"space_group": "P3_221", "primitive_cell_Å": ["4.9192 0.0000 0.0000", "-2.4596 4.2602 0.0000", "0.0000 0.0000 5.4160"], "supercell_matrix": [[-2, 1, 0], [-2, -3, 0], [2, 1, 2]], "nearest_image_Å": 13}, "run_times": ["a rough start in PBEsol or PBEsol+U, an HSE06 relaxation, and the couplings in HSE06 and then in the three other methods, in VASP (144 atoms): 6,311 s on 16 vCPUs (AMD EPYC)."]}